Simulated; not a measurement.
{"formula": "Np2AsN2", "space_group": "P-3m1", "property": "relaxed structure and formation energy", "method": {"name": "r²SCAN", "program": "dft", "known_error": "On compounds of Pa to Cm in our tests, with or without rVV10, it missed over 50 measured formation enthalpies by 0.07 to 0.08 eV per atom and 147 volumes by 2.2% on average."}, "notes": ["A learned potential took the relaxation's first steps, and DFT finished it. No distortion of lower symmetry was looked for, except any that an order of spins or orbitals brings, so the crystal may be unstable against one.", "The values with spin–orbit coupling rest on a further run, with no atom moved and the spins started along c. All the others leave it out. With Pa to Cm we haven't tested the coupling's effect on the formation energy against measurement, and it can differ much between functionals and between programs.", "The hull is built from a list of measured and predicted phases of these elements, in the same method. Most of those were relaxed by a learned potential and then loosely by DFT, which in a few left the potential's cell as it was.", "In our tests the cohesive energies of Th to Cm missed by up to 1 eV per atom.", "The states at the Fermi level are averaged over about 0.1 eV.", "The formation energy is relative to α-Np, black As (not its usual form) and N₂ molecules.", "Our list of phases has no other structure of this formula, so none was compared.", "A partly filled 5f shell has several states in r²SCAN, and a calculation can end in one that is up to 0.1 eV per atom above the lowest, with another gap and another ranking of the magnetic orders. In our tests, r²SCAN's volumes for metals with moments on uranium, plutonium or americium ran from 6% too small to 15% too large.", "The moments on neptunium are the spins alone, without the orbital moment, which opposes the spin and is usually as large or larger. The real moments on neptunium, and their order, may be quite different, and in many such metals they vanish.", "Neptunium has no stable isotope, so this crystal is radioactive.", "DFT can miss strong correlation in the 5f bands of neptunium, so the real states at the Fermi level may be quite different.", "r²SCAN can give a metal moments that are too large, or that the real one lacks, and can choose the wrong order."], "caution": "Some of these results are doubtful; see the notes after them.", "values": {"formation_energy_eV_per_atom": -1.474, "energy_above_hull_meV_per_atom": 0, "cohesive_energy_eV_per_atom": 5.71, "band_gap_eV": 0.0, "states_at_fermi_level_per_eV_per_atom": 0.58, "unenhanced_sommerfeld_coefficient_mJ_per_K2_per_mol_of_atoms": 1.36, "density_g_per_cm3": 11.07, "volume_Å3_per_atom": 17.31, "magnetic_order": "ferromagnetic", "kind_of_order_is_decided_in_this_method": true, "net_moment_μB_per_formula_unit": 5.0, "formation_energy_with_spin_orbit_eV_per_atom": -1.506, "band_gap_with_spin_orbit_eV": 0.0, "states_at_fermi_level_with_spin_orbit_per_eV_per_atom": 0.52, "dimensions_of_bonding": 3, "is_polar": false, "nearest_neighbours_Å": {"Np–N": 2.23, "Np–As": 2.97}, "neighbours": {"Np": "4 N (1 at 2.23 and 3 at 2.29 Å) and 3 As at 2.97 Å", "As": "6 Np at 2.97 Å", "N": "4 Np (1 at 2.23 and 3 at 2.29 Å)"}, "shortest_distances_of_other_pairs_Å": {"Np–Np": 3.58}, "lowest_mixture_of_other_formulas": [{"formula": "Np2N3", "space_group": "Ia-3", "share_of_atoms": 0.4, "formation_energy_eV_per_atom": -1.549, "structure_is_from": "the Materials Project"}, {"formula": "Np4As3N2", "space_group": "C2/m", "share_of_atoms": 0.36, "formation_energy_eV_per_atom": -1.421, "structure_is_from": "Alexandria"}, {"formula": "NpAsN", "space_group": "I4/mmm", "share_of_atoms": 0.24, "formation_energy_eV_per_atom": -1.283, "structure_is_by_analogy": true}], "energy_above_that_mixture_meV_per_atom": -35}, "structure": {"cell": {"a": 3.849, "c": 6.747}, "sites": [["Np", "2d", "1/3", "2/3", 0.2924], ["As", "1a", 0, 0, 0], ["N", "2d", "1/3", "2/3", 0.623]], "relaxed_in": "r²SCAN", "before_relaxation": {"source": "a guess, made by putting other elements into another crystal's structure, and relaxing or resizing it with learned potentials", "space_group": "P-3m1", "cell": {"a": 3.84, "c": 6.765}, "sites": [["Np", "2d", "1/3", "2/3", 0.291], ["As", "1a", 0, 0, 0], ["N", "2d", "1/3", "2/3", 0.6256]]}}, "notes_on_the_results": {"notes": ["Through its 3 As and 4 N, Np shares edges with 12 Np, and corners with 3 Np.", "The relaxed crystal is itself among the listed phases, one built by analogy with a form of U₂AsN₂.", "A distortion to a lower symmetry strains the crystal by up to 0.6%, which is averaged out in the structure that is given."]}, "run_times": {"relaxation_and_ground_state": ["The learned potential PET-OMat, first guess at the structure, which DFT may not use (5 atoms): 9 s on 4 vCPUs (Intel Xeon).", "r²SCAN single point, 17 runs: from 17 s (5 atoms, 450 k-points, light settings) to 3.6 min (5 atoms, 196 k-points, spin-polarised, light settings) on 4 vCPUs (Intel Xeon), summing to 28 min.", "r²SCAN single point, 15 runs (spin-polarised): from 21 s (10 atoms, 288 k-points, light settings) to 10 min (20 atoms, 294 k-points) on 16 vCPUs, summing to 29 min.", "r²SCAN relaxation, 9 runs (spin-polarised): from 56 s (10 atoms, 300 k-points, 7 steps) to 8.5 min (20 atoms, 135 k-points, 8 steps) on 16 vCPUs, summing to 33 min.", "r²SCAN relaxation, with its SCF unconverged (5 atoms, 432 k-points, spin-polarised): 92 s on 16 vCPUs (Intel Xeon).", "r²SCAN single point with band energies, 2 runs (5 atoms, 1,024 k-points, spin-polarised): 26 s (bands at 661 k-points) and 80 s (bands at 21 k-points) on 16 vCPUs.", "r²SCAN single point with density of states (5 atoms, 243 k-points, 1,944-point k-mesh for the density of states, spin-polarised): 12 s on 16 vCPUs (AMD EPYC).", "r²SCAN+SOC single point with density of states (5 atoms, 243 k-points, 1,944-point k-mesh for the density of states): 3.5 min on 16 vCPUs (Intel Xeon).", "Together these used 20 vCPU-hours."]}}